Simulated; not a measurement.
{"formula": "CaPt2Al4", "space_group": "Pnma", "property": "electric field gradients and quadrupole couplings", "method": {"name": "r²SCAN", "program": "dft", "known_error": "These runs use's own PAW data, which differ from the ground state's."}, "notes": ["The gradients are for atoms at rest. Vzz is the tensor's principal value of largest size. A coupling is the size of eQVzz/h, for the isotope's tabulated quadrupole moment Q (Stone, IAEA, INDC(NDS)-0833, 2021). A site's number counts its element's sites in the structure's order.", "Spin–orbit coupling is left out, which can move the gradients at and beside Pt. In our tests it moved some heavy elements' by next to nothing, and Bi's in Bi₂Se₃ by over half."], "caution": "Some of these results are doubtful; see the notes after them.", "structure": {"cell": {"a": 17.064, "b": 4.293, "c": 6.682}, "sites": [["Ca", "4c", 0.1413, 0.25, 0.0233], ["Pt", "4c", 0.2154, 0.25, 0.5391], ["Pt", "4c", 0.4634, 0.25, 0.7487], ["Al", "4c", 0.0686, 0.25, 0.4832], ["Al", "4c", 0.3056, 0.25, 0.2375], ["Al", "4c", 0.3145, 0.25, 0.8349], ["Al", "4c", 0.4663, 0.25, 0.3529]], "relaxed_in": "r²SCAN", "starting_structure": "a calculated one from the Alexandria database"}, "values": {"sites": {"Ca": {"Vzz_1e21_V_per_m2": 2.18, "asymmetry": 0.35, "isotope": "43Ca", "quadrupole_coupling_size_MHz": 2.15, "highest_NQR_line_MHz": 0.456}, "Pt1": {"Vzz_1e21_V_per_m2": -11.2, "asymmetry": 0.38, "Vzz_axis": "along b"}, "Pt2": {"Vzz_1e21_V_per_m2": 12.3, "asymmetry": 0.13, "Vzz_axis": "along c (towards a neighbouring Al)"}, "Al1": {"Vzz_1e21_V_per_m2": -1.92, "asymmetry": 0.71, "isotope": "27Al", "quadrupole_coupling_size_MHz": 6.82, "highest_NQR_line_MHz": 1.89}, "Al2": {"Vzz_1e21_V_per_m2": 1.46, "asymmetry": 0.13, "isotope": "27Al", "quadrupole_coupling_size_MHz": 5.18, "highest_NQR_line_MHz": 1.55}, "Al3": {"Vzz_1e21_V_per_m2": -0.61, "asymmetry": 0.97, "isotope": "27Al", "quadrupole_coupling_size_MHz": 2.17, "highest_NQR_line_MHz": 0.576}, "Al4": {"Vzz_1e21_V_per_m2": 2.32, "asymmetry": 0.12, "isotope": "27Al", "quadrupole_coupling_size_MHz": 8.23, "highest_NQR_line_MHz": 2.46}}}, "ground_state": {"method": "r²SCAN", "program": "dft", "energy_above_hull_meV_per_atom": 55, "magnetic_order": "none"}, "notes_on_the_results": {"notes": ["At Pt1, a coarser mesh of k-points changes the gradient by 7%.", "At Pt2, a coarser mesh of k-points changes the gradient by 11%.", "By Löwdin's projections in the DFT code, Pt1's d orbitals hold 9.04 electrons, and dxy + dx²−y² − (dxz + dyz)/2 − dz² is +0.04, with z along the axis of Vzz; Pt2's d orbitals hold 9.06 electrons, and dxy + dx²−y² − (dxz + dyz)/2 − dz² is −0.02, with z along the axis of Vzz. These counts move charge from anions to cations, so they compare only between sites with like neighbours, and to about 0.03 electron. A positive imbalance makes Vzz more positive, but uneven p orbitals, which aren't counted, often outweigh it.", "The gradient at Pt1 and Pt2 is what is left of large parts that cancel.", "At Ca, Al1, Al2, Al3 and Al4, a coarser mesh of k-points may change the gradient by up to a quarter, or by 0.04 × 10²¹ V/m² where it is small.", "We haven't compared a gradient at Pt1 and Pt2 with measurement, so the known error doesn't cover it.", "Where the asymmetry is near 1, Vzz's sign and axis say little."]}, "run_times": {"this_property": ["r²SCAN single point with electric field gradients (28 atoms, 192 k-points): 3.7 min on 4 vCPUs (Intel Xeon).", "r²SCAN single point with electric field gradients on a coarser k-mesh as a check (28 atoms, 112 k-points): 85 s on 4 vCPUs (Intel Xeon).", "r²SCAN single point (28 atoms, 192 k-points): 26 s on 16 vCPUs (AMD EPYC).", "Together these used 27 vCPU-minutes."]}}